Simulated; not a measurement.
{"formula": "Y2RuIn", "space_group": "P4/mmm", "property": "relaxed structure and formation energy", "method": {"name": "r²SCAN", "program": "dft", "known_error": "On alloys and other crystals with few anions or none in our tests, it missed measured formation enthalpies by 0.05 eV per atom and volumes by 1.5% on average. Its competing phases and elements may have used one too. Put on one zero, their energies agreed within 0.13 meV per atom in nine of ten, but about one magnetic run in fifty ended in another state."}, "notes": ["A learned potential took the relaxation's first steps, and DFT finished it. No distortion of lower symmetry was looked for, except any that an order of spins or orbitals brings, so the crystal may be unstable against one.", "The hull is built from a list of measured and predicted phases of these elements, in the same method. Most of those were relaxed by a learned potential and then loosely by DFT, which in a few left the potential's cell as it was.", "In our tests the cohesive energies of 22 transition metals missed by 0.4 eV per atom on average, and a compound carries its elements' errors in proportion.", "The states at the Fermi level are averaged over about 0.1 eV.", "Our list of phases has no other structure of this formula, so none was compared."], "values": {"formation_energy_eV_per_atom": -0.523, "energy_above_hull_meV_per_atom": 0, "cohesive_energy_eV_per_atom": 4.76, "band_gap_eV": 0.0, "states_at_fermi_level_per_eV_per_atom": 0.4, "unenhanced_sommerfeld_coefficient_mJ_per_K2_per_mol_of_atoms": 0.94, "density_g_per_cm3": 7.05, "volume_Å3_per_atom": 23.18, "magnetic_order": "none", "dimensions_of_bonding": 3, "is_polar": false, "nearest_neighbours_Å": {"Y–Ru": 2.96, "Y–In": 3.29}, "neighbours": {"Y": "4 Ru at 2.96 Å, 5 Y (1 at 3.26 and 4 at 3.49 Å) and 4 In at 3.29 Å", "Ru": "8 Y at 2.96 Å [cube]", "In": "8 Y at 3.29 Å and 4 In at 3.49 Å"}, "shortest_distances_of_other_pairs_Å": {"Ru–Ru": 3.49, "Ru–In": 3.81}, "lowest_mixture_of_other_formulas": [{"formula": "Y3Ru2In", "space_group": "P4/mmm", "share_of_atoms": 0.643, "formation_energy_eV_per_atom": -0.454, "structure_is_from": "OQMD"}, {"formula": "Y16Ru5In14", "space_group": "P2/m", "share_of_atoms": 0.25, "formation_energy_eV_per_atom": -0.598, "structure_is_by_analogy": true}, {"formula": "Y3In2", "space_group": "I4/mcm", "share_of_atoms": 0.107, "formation_energy_eV_per_atom": -0.592, "structure_is_by_analogy": true}], "energy_above_that_mixture_meV_per_atom": -19}, "structure": {"cell": {"a": 3.489, "c": 7.617}, "sites": [["Y", "2g", 0, 0, 0.2139], ["Ru", "1c", 0.5, 0.5, 0], ["In", "1d", 0.5, 0.5, 0.5]], "relaxed_in": "r²SCAN", "before_relaxation": {"source": "a calculated one, made by putting other elements into a structure from the Materials Project or the Crystallography Open Database and relaxing it with the learned potential PET-OMat", "space_group": "P4/mmm", "cell": {"a": 3.501, "c": 7.651}, "sites": [["Y", "2g", 0, 0, 0.2137], ["Ru", "1c", 0.5, 0.5, 0], ["In", "1d", 0.5, 0.5, 0.5]]}}, "notes_on_the_results": {"notes": ["The formation energy is relative to hcp Y (ferromagnetic in r²SCAN, unlike the real metal; the moments lower it by about 40 meV per atom), hcp Ru and tetragonal In.", "The relaxed crystal is itself among the listed phases, one built by analogy with a form of Er₂RuIn.", "No lower state came from starting with parallel or opposed spins."]}, "run_times": {"relaxation_and_ground_state": ["r²SCAN single point, 11 runs: from 6 s (4 atoms, 384 k-points, light settings) to 26 s (8 atoms, 192 k-points, spin-polarised, light settings) on 4 vCPUs (AMD EPYC), summing to 2.2 min.", "r²SCAN relaxation (4 atoms, 432 k-points, 5 steps): 13 s on 4 vCPUs (AMD EPYC).", "r²SCAN relaxation (4 atoms, 2,352 k-points, 6 steps): 9 s on 16 vCPUs (AMD EPYC).", "r²SCAN single point with band energies (4 atoms, 486 k-points, bands at 214 k-points): 17 s on 4 vCPUs (AMD EPYC).", "Together these used 13 vCPU-minutes."]}}